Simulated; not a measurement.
{"formula": "MgSiO3", "space_group": "R-3", "property": "relaxed structure and ground state", "method": {"name": "BLYP", "program": "dft", "in_general": "The crystal is relaxed with density functional theory in a plane-wave PAW code, using BLYP, a GGA functional, with spin. DFT starts from a learned potential's guess (PET-MAD or PET-OMat) where that lies near the starting structure, and from the starting structure too where the guess goes far. A few collinear magnetic orders are tried wherever a moment survives, and the relaxation keeps the starting symmetry unless such an order lowers it. All this is at 0 K, for perfectly ordered crystals, without zero-point energy, spin–orbit coupling, a Hubbard U or long-range dispersion forces."}, "values": {"volume_Å3_per_atom": 9.22, "density_g_per_cm3": 3.62, "formation_energy_eV_per_atom": -2.741, "band_gap_eV": 5.77, "least_direct_gap_eV": 5.91, "magnetic_order": "none"}, "structure": {"cell": {"a": 4.809, "c": 13.806}, "sites": [["Mg", "6c", 0, 0, 0.1388], ["Si", "6c", 0, 0, 0.3423], ["O", "18f", 0.0113, 0.381, 0.9267]], "relaxed_in": "BLYP", "starting_structure": "a calculated one from the Materials Project", "before_relaxation": {"space_group": "R-3", "cell": {"a": 4.787, "c": 13.729}, "sites": [["Mg", "6c", 0, 0, 0.1396], ["Si", "6c", 0, 0, 0.3421], ["O", "18f", 0.0114, 0.3815, 0.9265]]}}, "notes_on_the_results": {"notes": ["Relaxed MgSiO₃: space group R-3, 10 atoms in the primitive cell, 9.22 Å³ per atom, 3.62 g/cm³", "Neighbours: Mg has 6 O (3 at 2.02 and 3 at 2.23 Å) [MgO₆ octahedron, uneven bonds, angles 70 to 101°]. Si has 6 O (3 at 1.79 and 3 at 1.86 Å) [SiO₆ octahedron, angles 80 to 98°]. O has 2 Si at 1.79 and 1.86 Å and 2 Mg at 2.02 and 2.23 Å. The shortest Si–Si distance is 2.79 Å, Mg–Si 2.81 Å and Mg–Mg 2.88 Å.", "Formation energy: −2.741 eV per atom, from hcp Mg (space group P6_3/mmc), Si (space group Fd-3m) and O₂ molecules.", "Magnetism: no moments survive from a start with parallel spins.", "Band gap (BLYP): 5.77 eV, indirect, from a point near k = (0.12, 0.16, 0.06) to Γ. The least direct gap is 5.91 eV, at Γ. Here k is in the reciprocal axes of the conventional cell."]}, "run_times": {"this_calculation": ["BLYP single point, 2 runs (10 atoms): 5 s (100 k-points, spin-polarised) and 5 s (432 k-points) on 4 vCPUs (Intel Xeon).", "BLYP relaxation (10 atoms, 100 k-points, 10 steps): 16 s on 4 vCPUs (Intel Xeon).", "BLYP single point with band energies, 3 runs (10 atoms, 100 k-points): from 2 s (bands at 32 k-points) to 10 s (bands at 139 k-points) on 4 vCPUs, summing to 14 s.", "Together these used 2.7 vCPU-minutes."]}}